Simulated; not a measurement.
{"formula": "Ba5Ru2O10", "space_group": "C222_1", "property": "piezoelectric response", "method": {"name": "r²SCAN, from the Berry phases and stresses of strained cells, the Born charges and the vibrations at Γ, at 0 K, with those charges from Berry phases, and with the electronic permittivity in HSE06, in its magnetic order and averaged over that order's domains", "program": "dft", "known_error": "In our tests of r²SCAN on three crystals like wurtzite, d₃₃ was 2 to 20% from the measured one, and a soft crystal's coefficients, or those whose electrons' and atoms' parts largely cancel, can be much further off; none of those tests was on a magnet."}, "notes": ["Perturbation theory here doesn't take r²SCAN with spin, so the electronic permittivity, on which k² and g rest in part, is HSE06's. In our tests HSE06's electronic permittivity was 5% below the measured one in MnO, and 7 to 25% below PBEsol+U's in four oxides.", "The coefficients are the independent ones of one structural domain, in Voigt's notation, with x along a and y in the plane of a and b. e is for a held strain, and d for a free crystal. Both change sign in the inverted crystal.", "The remaining notes are on the crystal's structure and ground state.", "r²SCAN can choose the wrong magnetic order, or give one to a crystal that really has none."], "caution": "The crystal's structure or ground state is in some doubt; see the notes after the results.", "structure": {"cell": {"a": 5.976, "b": 10.368, "c": 17.887}, "sites": [["Ba", "4b", 0, 0.1651, 0.25], ["Ba", "8c", 0.0038, 0.4985, 0.1346], ["Ba", "8c", 0.0288, 0.1625, 0.4851], ["Ru", "8c", 0.0028, 0.168, 0.8262], ["O", "4a", 0.6194, 0, 0], ["O", "4b", 0, 0.6843, 0.25], ["O", "8c", 0.0171, 0.0131, 0.8817], ["O", "8c", 0.2216, 0.095, 0.748], ["O", "8c", 0.2242, 0.2465, 0.6156], ["O", "8c", 0.2386, 0.2429, 0.8817]], "relaxed_in": "r²SCAN", "starting_structure": "a guess, made by putting other elements into another crystal's structure, and relaxing or resizing it with learned potentials"}, "values": {"largest_longitudinal_e_C_per_m2": 0.07, "largest_longitudinal_d_pC_per_N": 1.0, "largest_shear_d_pC_per_N": 2.9, "size_of_hydrostatic_d_pC_per_N": 0.0, "largest_longitudinal_g_mV_m_per_N": 5.6, "largest_thickness_coupling_k2_percent": 0.0, "largest_shear_thickness_coupling_k2_percent": 0.1, "largest_clamped_film_e31f_C_per_m2": 0.11, "largest_harvesting_figure_GPa": 0.07, "e_C_per_m2": {"e14": -0.1, "e25": 0.0, "e36": -0.08}, "d_pC_per_N": {"d14": -2.9, "d25": 0.1, "d36": -2.6}, "elastic_constants_GPa": {"C11": 120, "C12": 53.8, "C13": 61.1, "C22": 113, "C23": 60.3, "C33": 214, "C44": 33.8, "C55": 38.3, "C66": 32.5}}, "ground_state": {"method": "r²SCAN", "program": "dft", "energy_above_hull_meV_per_atom": 0, "magnetic_order": "antiferromagnetic"}, "notes_on_the_results": {"notes": ["The longitudinal e is largest in size along (x, y, z) = (0.58, 0.58, 0.58), at −0.07 C/m². Of that, +0.04 comes from the electrons with the atoms held, and −0.11 from the atoms' shifts, to which the vibration at 101 cm⁻¹ (45% Ba, 40% O and 15% Ru, by kinetic energy) gives −0.10.", "A plate's most nearly longitudinal thickness vibration has a coupling k² of under 0.1%, however the plate is cut. A shear thickness vibration's k² is up to 0.1%, with the normal along (x, y, z) = (0.71, 0.00, 0.71). Its motion is along (x, y, z) = (0.00, 1.00, 0.00), with an e of 0.09 C/m² in size and a stiffness at zero field of 33.1 GPa. The static permittivity along that normal is 19.1.", "In a film that its substrate holds in the plane, the transverse coefficient e₃₁,f, which is the charge on its faces for a stretch in the plane, is up to 0.11 C/m² in size, with the film's normal along (x, y, z) = (0.81, 0.49, 0.33). With that normal, e₃₁,f is +0.11 C/m² for a stretch along (x, y, z) = (0.13, −0.69, 0.71), against −0.01 for one across that. Of the +0.11, −0.04 comes from the electrons with the atoms held, and +0.15 from the atoms' shifts, to which the vibration at 100 cm⁻¹ (53% O, 25% Ba and 22% Ru, by kinetic energy) gives +0.18. The harvesting figure e₃₁,f²/ε is up to 0.07 GPa, with the normal along (x, y, z) = (0.84, 0.45, 0.31), where the film's relative permittivity is 20.4.", "In size, the largest longitudinal d is 1.0 pC/N, along (x, y, z) = (0.58, 0.58, 0.58). The largest voltage coefficient g of a plate with electrodes on its faces, which is d over the free crystal's permittivity, both along its normal, is 5.6 mV m/N, along (x, y, z) = (0.59, 0.54, 0.60). The largest shear coefficient of any cut is 2.9 pC/N in size, with the field along a, and the shear in the plane normal to the field. The crystal isn't polar, so an equal pressure on all sides gives no polarisation.", "For comparison, the crystal was relaxed again and calculated wholly in PBEsol, with a U of 3.5 eV on Ru. Its volume there is 2.8% smaller. Its gap on the k-mesh is then 1.29 eV. That gives a largest longitudinal e of 0.09 C/m² and d of 1.5 pC/N. That relaxation, and any run in PBEsol with phonons or Berry phases, count in this record's times, but not in its values.", "The remaining notes are on the crystal's structure and ground state.", "The crystal's relaxation began in space group Cmc2_1 with 34 atoms in the primitive cell, and didn't keep that symmetry.", "Without a U, the gap in r²SCAN of a compound with moments on an open d shell can be several times too narrow.", "The ground state leaves out spin–orbit coupling, which is strong on Ru, and can change or remove the moments, and with them the order and any gap."]}, "run_times": {"this_property": ["r²SCAN finite-difference Γ-point phonons with their ground state (68 atoms, 24 k-points, spin-polarised): 2.9 h on 16 vCPUs (Intel Xeon).", "r²SCAN single point with Berry-phase polarisation, 112 runs (68 atoms, spin-polarised): from 80 s (48 k-points) to 22 min (84 k-points) on 16 vCPUs, summing to 13 h.", "HSE06 single point (68 atoms, 8 k-points, spin-polarised): 5.5 min on 16 vCPUs (Intel Xeon).", "HSE06 DFPT permittivity and Born charges with their ground state (68 atoms, 8 k-points, further k-points of its own for the field's response, spin-polarised): 35 min on 32 vCPUs (Intel Xeon).", "PBEsol+U single point, 2 runs (68 atoms, spin-polarised): 34 s (12 k-points) and 1.9 min (48 k-points) on 16 vCPUs (AMD EPYC).", "PBEsol+U relaxation (68 atoms, 12 k-points, spin-polarised, 6 steps): 75 s on 16 vCPUs (AMD EPYC).", "PBEsol+U single point with band energies, 2 runs (68 atoms, 48 k-points, spin-polarised): 3.7 min (bands at 37 k-points) and 4.0 min (bands at 33 k-points) on 16 vCPUs (AMD EPYC).", "PBEsol+U DFPT Γ-point phonons, permittivity and Born charges with their ground state (68 atoms, 24 k-points, further k-points of its own for the field's response, spin-polarised): 3.2 h on 16 vCPUs (Intel Xeon).", "PBEsol+U single point with Berry-phase polarisation, 9 runs (68 atoms, 48 k-points, spin-polarised): 1.7 to 3.2 min each on 16 vCPUs, summing to 24 min.", "Together these used 335 vCPU-hours."]}}